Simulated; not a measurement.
{"formula": "Ba3Hf2Se7", "space_group": "Cmmm", "property": "effective masses", "method": {"name": "r²SCAN+rVV10 without spin–orbit coupling or phonons, as the bare bands' conductivity masses, averaged over each edge's carriers at 300 K", "program": "The DFT code and BoltzTraP2 26.3.1", "known_error": "In our tests against HSE06 with spin–orbit coupling, r²SCAN's mean masses were 8% off for the electrons of 12 semiconductors and 13% off for the holes of nine, which were mostly too light."}, "notes": ["The layers lie in the ac plane.", "By the lengths of its bonds it only just counts as layered, so the mass within its layers needn't be that of separate sheets.", "A carrier's mass is the harmonic mean over directions.", "The distance to the next band is the least at one k-point, among the states within 0.1 eV of the edge.", "Values are capped at 50 mₑ. A heavier mass is only rough, and the interpolation's noise can make it far too light.", "Coordinates of k are in the reciprocal axes of the conventional cell."], "caution": "The crystal's structure or ground state is in some doubt; see the notes after the results.", "values": {"electron_mass_mₑ": 0.26, "electron_masses_by_direction_mₑ": {"along c": 0.16, "along a": 0.18, "along b": "over 50"}, "electron_mass_within_layers_mₑ": 0.17, "electron_density_of_states_mass_mₑ": 0.64, "effective_density_of_conduction_states_at_300_K_per_cm3": 1.3e+19, "conduction_bottom_at": "zone-boundary point k = (0, 1, 0)", "distance_to_the_next_conduction_band_eV": 0.04, "hole_mass_mₑ": 1.4, "hole_masses_by_direction_mₑ": {"along a": 0.75, "along b": 1.2, "along c": 40}, "hole_mass_within_layers_mₑ": 1.5, "hole_density_of_states_mass_mₑ": 4.8, "effective_density_of_valence_states_at_300_K_per_cm3": 2.6e+20, "valence_top_at": "zone-boundary point k = (0.5, 0.5, 0)", "distance_to_the_next_valence_band_eV": 0.18}, "structure": {"cell": {"a": 5.245, "b": 26.245, "c": 5.08}, "sites": [["Ba", "2a", 0, 0, 0], ["Ba", "4i", 0, 0.1816, 0], ["Hf", "4j", 0, 0.3968, 0.5], ["Se", "2c", 0.5, 0, 0.5], ["Se", "4i", 0, 0.4008, 0], ["Se", "4j", 0, 0.0956, 0.5], ["Se", "4j", 0, 0.2978, 0.5]], "relaxed_in": "r²SCAN+rVV10", "starting_structure": "a calculated one from the Alexandria database"}, "ground_state": {"method": "r²SCAN+rVV10", "program": "dft", "energy_above_hull_meV_per_atom": 114, "magnetic_order": "none"}, "notes_on_the_results": {"notes": ["Electrons, whose edge lies at the zone-boundary point k = (0, 1, 0): 0.16 mₑ along c, 0.18 along a and 130 along b, with a harmonic mean of 0.26. Within the layers the mass runs from 0.16 mₑ along c to 0.18 along a, with a harmonic mean of 0.17. Their density-of-states mass, with all bands and valleys, is 0.64 mₑ. At the edge's own wavevector, the next band lies 0.07 eV higher. Among the states within 0.1 eV of the edge, that vertical distance falls to about 0.04 eV.", "The remaining notes are on the crystal's structure and ground state.", "Another structure of this formula, one from Alexandria in space group I4/mmm, lies 64 meV per atom below the crystal.", "At its size, the gap in r²SCAN+rVV10 is typically 20 to 40% too narrow, by our tests, and can be under half the real one."]}, "run_times": {"this_property": ["r²SCAN+rVV10 single point with band energies, 6 runs (12 atoms, 60 k-points): from 8 s (bands at 37 k-points) to 47 s (bands at 320 k-points) on 16 vCPUs (AMD EPYC), summing to 3.3 min.", "r²SCAN+rVV10 single point with band energies (12 atoms, 60 k-points, bands at 1 k-point): 46 s on 4 vCPUs (Intel Xeon).", "BoltzTraP2, band interpolation and Boltzmann transport (12 atoms, 6 bands, 717 irreducible k-points): 13 s on 4 vCPUs (Intel Xeon).", "Together these used 56 vCPU-minutes."]}}